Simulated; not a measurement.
{"what": "Modifying a surface, as before an etch: N replaced by 2 O, on bare VN(100)", "coverage": "2 exchanges in the cell, which is 3.0 per nm², or 1/4 for each (1×1) cell of the unreconstructed face", "series": "The coverage changes, through 1, 2, 4, 6 and 8 in the cell.", "method": "Plane-wave PAW DFT in our DFT code, with a smooth cutoff centred on 570 eV, a shifted 4×4 mesh, a dipole correction, and Gaussian smearing of 0.2 eV, extrapolated to zero. Slabs and gases were relaxed in r²SCAN+rVV10. RPBE and rev-vdW-DF2 are single points on the r²SCAN+rVV10 structures and lattice, and of those only rev-vdW-DF2 has dispersion. The cell keeps the untreated lattice, so a modified layer can be strained. Energies have no zero-point, thermal or spin–orbit terms, and none is a barrier. Each slab's energy had a search for lower electronic states, spin-polarised ones included. Each gas is the lowest of a few shapes, in each functional's own lowest spin, which needn't be the measured ground state.", "starting_surface": "V₃₂N₃₂, over 67.0 Å². The slab was cut from the bulk crystal, with 4 atomic layers. The lowest 2 are held at the bulk's places.", "search": "Basin hopping with short anneals, on the learned potentials PET-MAD-XS and PET-MAD-S (1.6), which have no spin, tried 3,568 structures, with the added atoms on the surface, in its bonds and beneath it. From the lowest, 400 more were tried on another learned potential. The lowest structures on like materials were also tried here, first on a learned potential. The surface's own atoms could move, but none was added or lost beyond the exchange, which fixes only the net composition. A structure didn't count if a molecule had come off, if two like added atoms had bonded, if one lay among the held atoms, or if it stood over 6 Å above the starting top. DFT calculated 20 of them and relaxed 14, with PET-MAD-S choosing the optimiser's steps. The lowest in this cell needn't be the real surface's form, nor one that it can reach.", "known_errors": "This surface's values haven't been checked against measurements. On elemental metals, r²SCAN+rVV10 overbound 14 measured adatoms by a mean 12% of their bonds (0.41 eV), and RPBE erred by 5%. Against nine measured enthalpies of reactions among main-group gases, the bare electronic energies were off by a mean 2% (0.16 eV) in r²SCAN+rVV10, 8% in RPBE, 5% in rev-vdW-DF2 and 2% in HSE06. Against four of tungsten's fluorides, which also lack spin–orbit coupling, r²SCAN+rVV10 overbound by a mean 7% (0.9 eV). Removal energies haven't been checked against measurements, and aren't etch rates. They can jump by several eV between coverages, with how well the hole heals. Of about 1,600 whose remaining atoms another calculation also reached, a fifth were over 10% lower with the rest in its lowest known form. RPBE's removal energies can be far below the others'. In one test each on Si, TiN and HfO₂, relaxing the slabs in RPBE at its own volume raised them by 1, 5 and 19% (up to 0.65 eV), which closed under a fifth of that difference. A second search, twice as hard and from another seed, ended over 0.05 eV a cell above or below the first in 3 of 78 plain overlayers, and in 33 of 76 rebuilt layers. Those 33 differed by a median 3% of the mean reaction energy (0.04 eV), and four by over 10%. On the same structures and one k-point, VASP differed from our DFT code by a mean 0.7% in both 173 reaction energies (0.01 eV) and 100 removal energies (0.03 eV). Lower structures can still have been missed. A rebuilt layer's shift of levels depends on the structure that its search ended in, which all the methods share. In 76 such layers a second search moved it by a mean 22% (0.24 eV) in r²SCAN+rVV10, and by up to 2 eV, with a change of sign. It moved 78 plain overlayers' shifts by a mean 4%, and seven of those by 0.05 to 0.5 eV. ", "doubts": ["Some of these results are doubtful; see the notes after them."], "lowest_structure_in_r²SCAN+rVV10": "Back bonds broken in the cell, besides those of the atoms that were exchanged: 2. Added atoms that lie beneath a neighbour: 0.", "reaction_energies_eV (negative is downhill)": [{"reaction": "N(surface) + 2 H₂O(g) → 2 O(surface) + NH₃(g) + 1/2 H₂(g)", "mean_from_the_starting_surface": {"r²SCAN+rVV10": -1.47, "RPBE": -0.86, "rev-vdW-DF2": -0.96}, "methods_on_its_sign": "they agree", "mean_from_1_to_2_in_the_cell": {"r²SCAN+rVV10": -1.46, "RPBE": -0.84, "rev-vdW-DF2": -0.92}}, {"reaction": "N(surface) + O₂(g) → 2 O(surface) + 1/2 N₂(g)", "mean_from_the_starting_surface": {"r²SCAN+rVV10": -5.44, "RPBE": -4.78, "rev-vdW-DF2": -4.96}, "methods_on_its_sign": "they agree"}], "taking_off_an_atom": {"about": "The energy to take one atom of the surface into the gas, alone or with ligands from within 5 Å. PET-MAD-S ranked up to 12 unlike atoms that have enough within that reach, mostly with only their own and the nearest others, and DFT relaxed what the easiest of those left behind. That had no further search, so each value is an upper bound on its reaction's energy in this cell. A lone atom was taken from a modified site. Bonds and moves are net changes, since a like atom can drop into the hole. Only these products were tried.", "from_this_surface": [{"leaves_as": "VO(g)", "its_unpaired_electrons_in_r²SCAN+rVV10": 3, "energy_eV": {"r²SCAN+rVV10": 5.98, "RPBE": 4.47, "rev-vdW-DF2": 5.62}, "methods_on_the_sign": "they agree", "bonds_cut": {"V–N": 3, "V–O": 1}, "its_ligands": "It had 1 of its 1 ligand already.", "atoms_tried": 7, "largest_move_of_the_rest_Å": 0.17, "doubts": ["Some of these results are doubtful; see the notes after them."], "notes_on_the_results": {"doubts": ["It's magnetic in r²SCAN+rVV10 (35.0 μB over all atoms) but hardly or not at all in rev-vdW-DF2, so that may be r²SCAN's known excess of magnetism.", "In r²SCAN+rVV10 the program warned of: unconfirmed state.", "In RPBE the program warned of: unconfirmed state.", "In rev-vdW-DF2 the program warned of: unconfirmed state."]}}, {"leaves_as": "VO₂(g)", "its_unpaired_electrons_in_r²SCAN+rVV10": 1, "energy_eV": {"r²SCAN+rVV10": 6.02, "RPBE": 4.1, "rev-vdW-DF2": 5.18}, "methods_on_the_sign": "they agree", "bonds_cut": {"V–N": 4, "V–O": 3}, "net_bonds_gained_by_the_rest": {"V–N": 2}, "its_ligands": "It had 1 of its 2 ligands, but by the net change it left 1 of those behind, and took 2 from other atoms.", "atoms_tried": 8, "largest_move_of_the_rest_Å": 0.74, "doubts": ["Some of these results are doubtful; see the notes after them."], "notes_on_the_results": {"doubts": ["It's magnetic in r²SCAN+rVV10 (34.7 μB over all atoms) but hardly or not at all in rev-vdW-DF2, so that may be r²SCAN's known excess of magnetism.", "In r²SCAN+rVV10 the program warned of: unconfirmed state.", "In RPBE the program warned of: unconfirmed state.", "In rev-vdW-DF2 the program warned of: unconfirmed state."]}}, {"leaves_as": "NO(g)", "its_unpaired_electrons_in_r²SCAN+rVV10": 1, "energy_eV": {"r²SCAN+rVV10": 6.74, "RPBE": 5.44, "rev-vdW-DF2": 6.24}, "methods_on_the_sign": "they agree", "bonds_cut": {"V–O": 1, "V–N": 5}, "net_bonds_gained_by_the_rest": {"V–N": 1}, "its_ligands": "It had none of its 1 ligand, and took 1 from other atoms.", "atoms_tried": 5, "largest_move_of_the_rest_Å": 0.66, "doubts": ["Some of these results are doubtful; see the notes after them."], "notes_on_the_results": {"doubts": ["It's magnetic in r²SCAN+rVV10 (37.9 μB over all atoms) but hardly or not at all in rev-vdW-DF2, so that may be r²SCAN's known excess of magnetism.", "In r²SCAN+rVV10 the program warned of: unconfirmed state.", "In RPBE the program warned of: unconfirmed state.", "In rev-vdW-DF2 the program warned of: unconfirmed state."]}}], "from_the_starting_surface": [{"leaves_as": "V(g)", "its_unpaired_electrons_in_r²SCAN+rVV10": 5, "energy_eV": {"r²SCAN+rVV10": 7.63, "RPBE": 6.79, "rev-vdW-DF2": 8.02}, "methods_on_the_sign": "they agree", "bonds_cut": {"V–N": 5}, "atoms_tried": 1, "largest_move_of_the_rest_Å": 0.19, "doubts": ["Some of these results are doubtful; see the notes after them."], "with_the_rest_in_its_lowest_known_form": {"about": "Another calculation reached a lower structure of the remaining atoms, by taking VBr₄ off the surface with added Br (4 in the cell). Getting there from this one may take several hops, which weren't calculated, or only another order of the spins.", "energy_eV": {"r²SCAN+rVV10": 7.47, "RPBE": 6.84, "rev-vdW-DF2": 8.05}, "doubts": ["Some of these results are doubtful; see the notes after them."], "notes_on_the_results": {"doubts": ["It's magnetic in r²SCAN+rVV10 (34.9 μB over all atoms) but hardly or not at all in rev-vdW-DF2, so that may be r²SCAN's known excess of magnetism.", "In r²SCAN+rVV10 the program warned of: unconfirmed state.", "In RPBE the program warned of: unconfirmed state.", "In rev-vdW-DF2 the program warned of: unconfirmed state."]}}, "notes_on_the_results": {"doubts": ["It's magnetic in r²SCAN+rVV10 (34.2 μB over all atoms) but hardly or not at all in rev-vdW-DF2, so that may be r²SCAN's known excess of magnetism.", "In r²SCAN+rVV10 the program warned of: unconfirmed state.", "In RPBE the program warned of: unconfirmed state.", "In rev-vdW-DF2 the program warned of: unconfirmed state."]}}]}, "the_modified_layer": {"about": "All in r²SCAN+rVV10, as means over each group. For the surface's own atoms, two numbers are the values before and after the modification. Bonds are judged by distance. A back bond joins two of the starting surface's atoms, other than H and terminal groups, and counts as broken once it's 25% longer or another atom has gone into it. ICOHP (more negative for a stronger covalent bond, and not a bond energy) and the bond order ICOBI come from our DFT code's own, still provisional projection, and compare only between bonds of the same elements. Bader's charges are left out where their basins are in doubt. Löwdin's depend on the projection, and show only trends.", "added_atoms": [{"atoms": "2 O, bonded to 5 V", "height_over_those_Å": 0.29, "Bader_charge_e": -1.35, "Löwdin_charge_e": -0.87, "O–V": {"length_Å": 2.148, "range_Å": [2.09, 2.21], "ICOHP_eV": -2.33, "ICOBI": 0.31}}, {"atoms": "2 O, bonded to 1 V", "height_over_those_Å": 1.57, "Bader_charge_e": -0.77, "Löwdin_charge_e": -0.4, "O–V": {"length_Å": 1.571, "ICOHP_eV": -11.28, "ICOBI": 2.15}}], "lowest_and_highest_added_atom_over_the_starting_top_Å": [-0.11, 2.06], "mean_distance_to_the_nearest_like_added_atom_Å": {"O": 2.89}, "the_surface's_atoms": [{"atoms": "5 V, bonded to 1 O of the added atoms", "rise_Å": -0.02, "Bader_charge_e": [1.68, 1.69], "change_of_Löwdin_charge_e": 0.04, "size_of_the_Hirshfeld_moment_μB": [1.01, 1.16], "back_bonds_an_atom": {"before": 5.4, "kept": 4.4, "lost_in_the_exchange": 1.0}, "kept_back_bonds": {"to": "N", "length_Å": [2.041, 2.026], "ICOHP_eV": [-3.39, -3.53], "ICOBI": [0.513, 0.539]}}, {"atoms": "2 V, bonded to 2 O of the added atoms", "rise_Å": 0.34, "Bader_charge_e": [1.69, 1.81], "change_of_Löwdin_charge_e": 0.1, "size_of_the_Hirshfeld_moment_μB": [1.03, 0.95], "back_bonds_an_atom": {"before": 5.0, "kept": 3.0, "broken": 0.5, "lost_in_the_exchange": 1.5}, "kept_back_bonds": {"to": "N", "length_Å": [2.047, 2.012], "ICOHP_eV": [-3.41, -3.62], "ICOBI": [0.542, 0.574]}}, {"atoms": "1 V, bonded to 3 O of the added atoms", "rise_Å": 0.67, "Bader_charge_e": [1.71, 1.97], "change_of_Löwdin_charge_e": 0.2, "size_of_the_Hirshfeld_moment_μB": [0.84, 0.77], "back_bonds_an_atom": {"before": 5.0, "kept": 2.0, "broken": 1.0, "lost_in_the_exchange": 2.0}, "kept_back_bonds": {"to": "N", "length_Å": [2.056, 2.063], "ICOHP_eV": [-3.43, -3.21], "ICOBI": [0.549, 0.502]}}], "broken_back_bonds_in_the_cell": 2, "the_cell's_net_and_summed_absolute_moments_μB": {"before": [5.45, 36.8], "after": [5.05, 37.1], "note": "19.3 of that last sum lies on the held atoms at the slab's back, and not in the modified layer."}}, "levels_eV": {"work_function_before_and_after": {"r²SCAN+rVV10": [3.64, 5.06], "RPBE": [3.5, 4.66], "rev-vdW-DF2": [4.04, 5.1]}, "its_change": {"r²SCAN+rVV10": 1.42, "RPBE": 1.16, "rev-vdW-DF2": 1.06}}, "other_structures": {"others_that_r²SCAN+rVV10_relaxed_to_within_0.01_to_0.2_eV_a_cell": 8, "some_with_other_sites_or_bonds (which needn't be the next lowest)": [{"r²SCAN+rVV10_energy_above_this_one_eV_a_cell": 0.61, "added_atoms": "2 O bonded to 1 V; 2 O bonded to 5 V. Broken bonds of the surface's own: 0."}]}, "structure": {"about": "Relaxed in r²SCAN+rVV10, in Cartesian Å, and without its 32 deepest atoms.", "cell": [[8.183, 0.0, 0.0], [0.0, 8.183, 0.0], [0.0, 0.0, 26.0]], "added": ["O 4.09 0.00 10.40", "O 4.15 4.16 10.37", "O 4.10 6.14 8.24", "O 6.08 4.10 8.23"], "others": ["V 4.07 0.08 8.83", "V 4.06 4.08 8.81", "N 8.17 2.05 8.38", "N 0.00 6.14 8.36", "N 4.09 2.06 8.31", "N 6.10 8.17 8.30", "N 2.08 4.11 8.30", "N 2.08 8.17 8.30", "V 0.09 4.06 8.18", "V 6.26 6.24 8.16", "V 0.01 0.05 8.16", "V 2.06 2.02 8.15", "V 6.12 1.93 8.10", "V 1.94 6.15 8.09", "V 4.08 2.05 6.22", "V 6.07 8.17 6.22", "N 6.14 2.04 6.22", "V 2.12 0.02 6.21", "V 2.11 4.08 6.21", "V 8.16 6.13 6.21", "N 2.04 6.14 6.21", "V 0.03 2.06 6.21", "N 0.00 0.01 6.20", "N 8.18 4.10 6.20", "N 6.14 6.15 6.18", "N 4.09 4.10 6.18", "N 4.09 0.00 6.17", "N 2.06 2.05 6.16", "V 4.11 6.14 6.15", "V 6.07 4.11 6.13"]}, "notes_on_the_results": {"doubts": ["It's magnetic in r²SCAN+rVV10 (37.1 μB over all atoms) but hardly or not at all in rev-vdW-DF2, so that may be r²SCAN's known excess of magnetism.", "In r²SCAN+rVV10 the program warned of: unconfirmed state.", "In RPBE the program warned of: unconfirmed state.", "In rev-vdW-DF2 the program warned of: unconfirmed state.", "Of the starting surface: It's magnetic in r²SCAN+rVV10 (36.8 μB over all atoms) but hardly or not at all in rev-vdW-DF2, so that may be r²SCAN's known excess of magnetism.", "Of the starting surface: In r²SCAN+rVV10 the program warned of: unconfirmed state.", "Of the starting surface: In RPBE the program warned of: unconfirmed state.", "Of the starting surface: In rev-vdW-DF2 the program warned of: unconfirmed state."]}, "run_times": ["r²SCAN+rVV10 relaxation of the starting surface in our DFT code, with other functionals' single points (64 atoms): 5,488 s on 16 vCPUs (AMD EPYC).", "r²SCAN+rVV10 relaxations of a gas in our DFT code, with other functionals' single points, 9 runs (1 to 4 atoms): 29 to 3,866 s each on 8 vCPUs (AMD EPYC, AMD EPYC 9755).", "relaxations with the treatment undone, on the learned potential PET-MAD-S (1.6): 60 s on 32 vCPUs (Intel Xeon 6975P-C).", "r²SCAN+rVV10 relaxations of the surfaces that products leave behind, in our DFT code, with other functionals' single points, 2 runs (63 atoms): 2,286 to 13,800 s each on 32 vCPUs (AMD EPYC, Intel Xeon).", "basin hopping on the learned potentials PET-MAD-XS and PET-MAD-S (1.6), 2 runs (66 atoms): 648 to 801 s each on 16 vCPUs (AMD EPYC, Intel Xeon).", "random changes to structures, with no calculation, 2 runs: 8 to 9 s each on 4 vCPUs (AMD EPYC).", "relaxations with a learned potential, and not DFT, 3 runs (66 atoms): 1 to 23 s each on one shared H100.", "r²SCAN+rVV10 relaxations of a coverage's candidates in our DFT code, with other functionals' single points (66 atoms): 15,997 s on 32 vCPUs (Intel Xeon).", "a look for atoms to remove, on the learned potential PET-MAD-S (1.6): 38 s on 32 vCPUs (AMD EPYC 9755)."]}